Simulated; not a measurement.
{"formula": "Ag2HgSnSe4", "space_group": "Pmn2_1", "property": "point defect", "of": {"defect": "Nd on Hg's site"}, "method": {"name": "r²SCAN+rVV10 supercell at one k-point, searched from several starting structures in PBEsol, corrected for its size, and set against HSE06's band edges, with the energies of the states that are stable or nearly so from a larger supercell of 96 atoms, with the 4f electrons of Nd held in the core, as many as Nd³⁺ has", "program": "VASP 6.6.1, with our DFT code for the band edges and the permittivity, and pydefect 0.10.1 for the correction", "known_error": "This sort of defect wasn't checked systematically, but donors' levels deeper than 0.1 eV were 0.4 eV from measured ones on average, and anion vacancies' 0.6 eV; any level at which the 4f shell of Nd gains or loses an electron is missing, and so is any charge that needs one; formation energies were 0.5 eV off for Schottky and Frenkel pairs, nearly all in halides, and a like calculation of neutral oxygen vacancies was 0.8 eV off; those tests had no larger supercell and no host whose gap r²SCAN closes."}, "notes": ["Charges from +1 to −1 were calculated, in a supercell of 48 atoms whose images lie 10.3 Å apart. There, at one mean-value k-point, away from Γ, VASP relaxed 14 defect structures with PBEsol, and then, with r²SCAN+rVV10, the best at each charge that the defect held. A relaxation stops, often at its first step in the second functional, once it is predicted to gain under 4 meV more in the first or 8 meV in the second, and that gain is counted. One that runs out of steps may have up to 50 meV left. The size correction (after Kumagai and Oba) uses a static permittivity taken as 12.4 to 16.6 by axis. In our DFT code's perturbation theory with r²SCAN a polar vibration is too near zero in frequency to fix the permittivity, and that vibration is taken as real and very soft. That functional gives this crystal next to no gap, so the permittivity is a rough one, from a coarse k-mesh that avoids the points of high symmetry.", "The remaining notes are on the crystal's structure and ground state.", "r²SCAN+rVV10 puts Cu's and Ag's filled d levels too high, so such a compound's gap is typically 0.6 to 1.1 eV too narrow, and can close."], "caution": "Some of these results are doubtful; see the notes after them.", "values": {"host_band_gap_eV": 0.43, "stable_charges": [1, 0], "transition_levels": [{"charges": "+1/0", "above_valence_band_eV": 0.43, "below_conduction_band_eV": 0.01, "kind": "shallow donor"}], "formation_energy_with_fermi_level_at_valence_band_top_eV": {"+1": 0.62, "0": 1.05}, "formation_energy_with_fermi_level_in_mid_gap_eV": 0.83, "growth_for_these_energies": {"favours_the_defect": "most", "chemical_potentials_from_elements_at_0_K_eV": {"Nd": -5.38, "Hg": -0.32}, "in_equilibrium_with": ["the phases into which the crystal would decompose, in its place", "solid HgSe from the Materials Project", "solid SnSe₂ from the Materials Project", "solid Ag₈SnSe₆ from the Materials Project", "solid Nd₁₀Se₁₉ from the Materials Project", "solid AgSnSe₂ from the Materials Project"]}}, "structure": {"cell": {"a": 8.386, "b": 7.45, "c": 7.073}, "sites": [["Ag", "4b", 0.2438, 0.1794, 0], ["Hg", "2a", 0, 0.3518, 0.4695], ["Sn", "2a", 0, 0.6678, 0.9791], ["Se", "2a", 0, 0.3489, 0.8529], ["Se", "2a", 0, 0.6828, 0.3408], ["Se", "4b", 0.2554, 0.1562, 0.3665]], "relaxed_in": "r²SCAN+rVV10", "starting_structure": "a measured one from the Crystallography Open Database"}, "ground_state": {"method": "r²SCAN+rVV10", "program": "our DFT code", "energy_above_hull_meV_per_atom": 14, "magnetic_order": "none"}, "notes_on_the_results": {"notes": ["Aligned by the mean electrostatic potential, HSE06's valence-band top lies 0.30 eV below r²SCAN+rVV10's, and its conduction-band bottom 0.09 eV above r²SCAN+rVV10's, whose gap is 0.04 eV with the supercell's settings. Since its bands meet or nearly do, r²SCAN+rVV10's edges needn't be the same states as HSE06's, so whatever rests on them is rough. Spin–orbit coupling is left out, and may narrow that gap by up to a few tenths of an eV. Unless it is said below, a deep level stays put while those edges move, so its depth changes by that edge's shift.", "With r²SCAN+rVV10, VASP also relaxed the states that are stable or nearly so in a larger supercell, of 96 atoms whose images lie 13.3 Å apart, and corrected them likewise. That changed their energies by −0.03 eV at +1. The results include those changes, while the structures and any other state's energy are the first cell's. Counting from the valence-band top, the first cell alone gave (+1/0) shallow, under 0.01 eV from the conduction-band bottom by a hydrogen-like model.", "The level (+1/0) is shallow: no deeper state of its electron was found by a search that began in PBEsol, and a hydrogen-like model with a calculated band mass of 0.097 free-electron masses binds it by under 0.01 eV.", "At a charge of +1, it has 5 Se at 2.84 to 3.19 Å and 2 Ag at 3.38 to 3.45 Å, where Hg had 4 Se at 2.63 to 2.71 Å, and lies 0.8 Å off the site.", "These energies put the crystal 14 meV per atom above its competing phases of other formulas, which is within the functional's error, so it is taken as level with them, which narrows the chemical potentials' range or fixes them.", "The 4f electrons of Nd are held in the core, so any band edge, level or trapping that they would bring is left out. At a charge of −1 the extra electrons spread widely from each of the search's usual starting structures that settled in PBEsol, whose conduction band lies too low. So four distorted starting structures were relaxed again at a k-point where that band lies 0.27 eV higher. The lowest structure that kept those electrons localised was relaxed in r²SCAN+rVV10 at the usual k-point, and kept them there too.", "With the Fermi level at the valence-band top, the formation energy is 2.90 eV at a charge of −1. By these runs that charge is never stable, and in a larger cell the defect may not keep it.", "With so narrow a gap in r²SCAN the bands are far from parabolic, so the band mass is rough, and so is a shallow level's depth. Only the nearest neighbours are listed, so longer bonds may be left out."]}, "run_times": {"this_property": ["Our DFT code, r²SCAN single point, 2 runs (16 atoms): 23 s (24 k-points) and 72 s (200 k-points) on 4 vCPUs (Intel Xeon).", "Our DFT code, r²SCAN single point with band energies (16 atoms, 120 k-points, bands at 127 k-points): 4 s on one H100 GPU.", "Our DFT code, r²SCAN single point with band energies, 2 runs (16 atoms, 120 k-points): 14 s (bands at 20 k-points) and 31 s (bands at 18 k-points) on 16 vCPUs.", "Our DFT code, r²SCAN single point with band energies (16 atoms, 54 k-points, bands at 4 k-points): 40 s on 4 vCPUs (Intel Xeon).", "Our DFT code, HSE06 single point with band energies, 2 runs (16 atoms, 36 k-points): 3.4 min (bands at 4 k-points) and 12 min (bands at 3 k-points) on 16 vCPUs (AMD EPYC).", "Our DFT code, HSE06 single point (16 atoms, 36 k-points): 9.7 min on 16 vCPUs (Intel Xeon).", "Our DFT code, r²SCAN DFPT permittivity and Born charges with their ground state (16 atoms, 3×3×3 k-mesh): 6.3 min on 16 vCPUs (AMD EPYC).", "Our DFT code, r²SCAN DFPT Γ-point phonons with their ground state (16 atoms, 3×3×3 k-mesh): 76 min on 16 vCPUs (AMD EPYC).", "pydefect, finite-size charge corrections, 14 runs: 2 to 3 s each on 4 vCPUs (AMD EPYC), summing to 30 s.", "Its runs, timed or not, include those on the perfect crystal, and any on an element, but not those behind its hull of competing phases."]}}